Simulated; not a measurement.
{"formula": "La2CuFeO6", "space_group": "C2/m", "property": "magnetic ordering temperature, exchange couplings and magnons", "method": {"name": "r²SCAN linear response, with a classical Monte Carlo", "program": "The DFT code and UppASD 6.0.2", "known_error": "On insulators it came within a fifth of the measured ordering temperature for 10 of 16 in our first test, but within a quarter for only 3 of 11 in a second, where it gave 0.5 to 5 times the measured one."}, "notes": ["The spins are turned slightly, with all the electrons free to relax, and the energy is mapped on E = −Σ J e·e over pairs of unit vectors, so a positive J favours parallel spins.", "In a ferrimagnet the Curie–Weiss temperature describes only the susceptibility far above the transition, and says little about the transition itself.", "The response is on a k-mesh of 216 points, with 112 empty bands and a smearing of 0.05 eV.", "The response leaves out the U with which the crystal was relaxed.", "The Curie–Weiss temperature is much rougher than an ordering temperature, and can have the wrong sign where couplings compete.", "A coupling's neighbours are the number of such pairs that an atom of its first site has, on average.", "For Cr, Mn, Fe and Ni, r²SCAN's couplings are about 1.1 to 1.7 times too strong (judging by Alaei et al., arXiv:2504.15764). Classical spins order too low, which partly hides that in the temperature.", "On Cu, r²SCAN's magnons are probably too high, as Sr₂CuO₂Cl₂'s are by over half.", "The remaining notes are on the crystal's structure and ground state.", "In our tests on ten oxides and oxychlorides of divalent Cu, the gap in r²SCAN with a U missed measured ones by 0.4 eV on average, and was from 1.0 too narrow to 0.4 too wide.", "r²SCAN+U can choose the wrong magnetic order, or give one to a crystal that really has none.", "Where Cu is beyond divalent, the gap and the moments can be false: r²SCAN with a U gave both to LaCuO₃, whose films are paramagnetic metals (Wang et al., arXiv:2504.07369, 2025)."], "caution": "Some of these results are doubtful; see the notes after them.", "structure": {"cell": {"a": 9.544, "b": 5.478, "c": 5.558, "beta": 125.61}, "sites": [["La", "4i", 0.2504, 0, 0.7562], ["Cu", "2a", 0, 0, 0], ["Fe", "2d", 0, 0.5, 0.5], ["O", "4i", 0.2514, 0, 0.3244], ["O", "8j", 0.0397, 0.2511, 0.788]], "relaxed_in": "r²SCAN+U (U = 3 eV on Cu and 2.5 eV on Fe)", "starting_structure": "a calculated one from the Alexandria database"}, "values": {"curie_temperature_K": 756, "mean_field_temperature_K": 973, "curie_weiss_temperature_K": -438, "model_keeps_the_order": true, "magnon_bandwidth_meV": 482, "spin_wave_stiffness_meV_Å2": 1140, "exchange_stiffness_pJ_per_m": 12, "mean_spins_with_what_they_induce_μB": {"Cu": 1.27, "Fe": 4.26}, "chief_couplings": [{"pair": "Cu–Fe", "distance_Å": 3.88, "neighbours": 2, "spins": "opposed", "J_meV": -33.3}, {"pair": "Cu–Fe", "distance_Å": 3.9, "neighbours": 4, "spins": "opposed", "J_meV": -37.8}, {"pair": "Cu–Cu", "distance_Å": 5.5, "neighbours": 8, "spins": "parallel", "J_meV": 2.2}, {"pair": "Cu–Cu", "distance_Å": 7.76, "neighbours": 2, "spins": "parallel", "J_meV": 4.6}, {"pair": "Cu–Cu", "distance_Å": 7.8, "neighbours": 4, "spins": "parallel", "J_meV": 5.6}]}, "ground_state": {"method": "r²SCAN+U", "program": "dft", "energy_above_hull_meV_per_atom": 0, "magnetic_order": "ferrimagnetic"}, "notes_on_the_results": {"notes": ["In this calculation it is an insulator, with a gap of 0.19 eV. That is judged on a k-mesh, between whose points so narrow a gap may close.", "All of one atom's couplings add up to: Cu +273, Fe +227 meV. In such a sum each counts as positive where it favours this order. The model fades them out between 7 and 14 Å, and each sum is of the faded ones, though the chief couplings are given whole. In the model, parallel spins lie 222 meV per spin above this order, with the structure held.", "In the model this order is stable against every small turn, so no spiral, canting or other order lies lower.", "The magnons are from linear spin-wave theory without anisotropy. The highest magnons lie above this calculation's gap of about 0.19 eV, though the theory assumes that they lie far below the electrons' own excitations. So their bandwidth may be far too high.", "With the same couplings, quantum spins that all had one S would have mean-field and Curie–Weiss temperatures (S + 1)/S times as large as these classical ones. But the model's moments differ in size, and if the real spins do too, no such factor holds.", "The remaining notes are on the crystal's structure and ground state.", "Against the structure on which the magnetic orders were first compared, the lowest one's relaxation strains the crystal by up to 2.6% and shifts atoms by up to 0.09 Å."]}, "run_times": {"this_property": ["r²SCAN single point (10 atoms, 5×5×5 k-mesh, spin-polarised, light settings): 14 s on 4 vCPUs (AMD EPYC).", "r²SCAN single point with exchange couplings (10 atoms, 6×6×6 k-mesh, spin-polarised): 2.4 min on 16 vCPUs (AMD EPYC).", "UppASD, classical Heisenberg Monte Carlo temperature scan with the model's ground state and spin waves (2 spins and 182 couplings per cell, supercells of some thousands of spins): 24 s on 16 vCPUs (AMD EPYC).", "Together these used 45 vCPU-minutes."]}}